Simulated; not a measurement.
{"formula": "Rh2HfIn", "space_group": "P4/mmm", "property": "Bader charges", "method": {"name": "r²SCAN, with Bader's analysis of the density", "program": "our DFT code", "known_error": "In our tests on over 100 crystals, our DFT code's and VASP's mean charges of an element differed by 0.01 e in the median, and by about 0.3 e at most, in perchlorates, where our DFT code's match a calculation with all the electrons."}, "notes": ["A Bader charge is not an oxidation state: in a salt it's usually smaller, and in an alloy it also counts how the atoms share the space.", "Our own script averages the atoms' charges, and gives any maximum of the density on a bond between two like atoms of a non-metal or metalloid to those atoms.", "Electrons between the atoms, as in an electride, count as an atom's unless the density has a maximum there.", "The values leave out spin–orbit coupling."], "caution": "The crystal's structure or ground state is in some doubt; see the notes after the results.", "structure": {"cell": {"a": 3.306, "c": 6.162}, "sites": [["Rh", "2g", 0, 0, 0.2441], ["Hf", "1c", 0.5, 0.5, 0], ["In", "1d", 0.5, 0.5, 0.5]], "relaxed_in": "r²SCAN", "starting_structure": "a calculated one from the Open Quantum Materials Database"}, "values": {"mean_charges_e": {"Rh": -1.11, "Hf": 1.73, "In": 0.49}, "mean_basin_volumes_Å3": {"Rh": 19.4, "Hf": 12.6, "In": 16.0}}, "ground_state": {"method": "r²SCAN", "program": "our DFT code", "energy_above_hull_meV_per_atom": 50, "magnetic_order": "none"}, "notes_on_the_results": {"notes": ["The remaining notes are on the crystal's structure and ground state.", "The crystal lies 50 meV per atom above another structure of this formula, one from OQMD in space group I4/mmm."]}, "run_times": {"this_property": ["Our DFT code, r²SCAN single point with Bader charges (4 atoms, 3,150 k-points): 30 s on 4 vCPUs (Intel Xeon)."]}}